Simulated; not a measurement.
{"conductor": "CuAl2 (θ phase)", "boundary": "Σ5 (310)[001] symmetric tilt boundary", "disorientation_deg": 36.9, "guest": "Ni in place of Cu", "series": ["The resistance that guests add to the Σ5 (310)[001] symmetric tilt boundary of CuAl2 (θ phase)", "The resistance that Ni adds to conductors' grain boundaries"], "method": "Landauer transmission at zero bias between two semi-infinite perfect crystals, from plane-wave PAW DFT in our DFT code, in r²SCAN, PBEsol and LAK (the meta-GGA of Lebeda, Aschebrock and Kümmel), all on one structure. The junction's potential comes from a slab of 162 atoms, with about 15 Å or more of each crystal, k-points that span 38 Å or more, a Gaussian smearing of 0.1 eV and no search for lower electronic states. Each crystal's potential comes from a bulk run of its own. The plane waves fade out smoothly around 480 eV in r²SCAN, 360 eV in PBEsol and 570 eV in LAK. The conductance per area, G, is averaged over the electrons' energies at 300 K, with the atoms at rest, and is summed over 1,205 inequivalent k-points in r²SCAN, which the program refined. With G₁ and G₂ the perfect crystals' ballistic conductances, the specific resistance is 1/G − (1/G₁ + 1/G₂)/2, a formula that takes the arriving electrons' directions to be randomised. 1 fΩ m² is 10⁻¹⁵ Ω m². Those sizes and methods are of the cell with 2.2 guests per nm². The clean boundary has the same cutoffs, in its own repeat.", "structure_found_by": "The clean boundary is flat, ordered and at 0 K. 829 trials on interatomic potentials, ranked by the learned potential PET-MAD, proposed its forms, at the crystal's own composition. r²SCAN relaxed the best in a periodic bicrystal, whose boundaries are about 13 Å apart, and this is the lowest that ended soundly, or the simplest that ties with it. It was then set between two perfect crystals at r²SCAN's lattice, which were held at the offset of that bicrystal's grains, and r²SCAN relaxed the 21 Å between them again, in a slab with about 7 Å or more of each. At 1.1 guests per nm², a learned potential proposed the guest's sites, r²SCAN relaxed 2 of them, and the lowest sound one was taken. Each denser cell starts from that site in a smaller repeat, with no new search, so it needn't be the lowest form at its coverage, and whether it would form wasn't calculated. Every cell was relaxed as a bicrystal with guests at one of its two boundaries, whose grains could part and slide, and then between perfect crystals as the clean one was. The guests are an ordered array, and not a random one. The dilute guest had no moment over 0.1 μB, so no cell has spin.", "tests": "On 15 ordered grain boundaries in 11 conductors, 25 Å of each crystal in the slab changed the resistance by at most 0.5%. Relaxing a region about 10 Å thicker around each of those boundaries changed its resistance by at most 2%. As a second code, SIESTA with TBtrans repeated 200 of our smaller ordered boundaries in PBEsol, on the same structures and by the same formula. Of those, 95 had a guest, and 183 were drawn at random. It gave no result on 2 more. Our DFT code's whole resistance differed from SIESTA's by a median 1.3%, and by at most 20%. In seven null tests, in which the guest was the host's own atom in a shaken supercell, the resistance came within 1.5% of the clean boundary's, and our margin for a real change is twice that. Without the refined run, what the guests add in the main method moved by a median 0.2% of the clean boundary's resistance, and by at most 3%, in 51 cells of 19 cases. A null test at copper's coherent twin was then 3.6% off, so without that run the margin is 7% at a boundary that reflects under a tenth.", "lab_check": "We found no usable measurement of what a known amount of an impurity adds to a boundary's resistance. On elemental metals' clean boundaries this method missed its lab check, as in earlier studies, since real polycrystals resisted up to several times as much.", "doubts": ["Some of these results are doubtful; see the notes after them."], "the_dilute_site": {"about": "In r²SCAN, PBEsol and RPBE, on r²SCAN's structures, scaled to each method's lattice, at a fixed length and at 0 K. A negative energy favours the boundary over the guest's lowest such site in the bulk. In 20 tests, twice the area moved such an energy by about 0.04 eV on average (3 to 6% of the mean size), and by 0.2 eV at most. The lab check above isn't of these energies.", "sort": "in place of Cu", "distance_from_the_boundary's_plane_A": 1.98, "segregation_energy_eV": {"r²SCAN": -0.05, "PBEsol": -0.04, "RPBE": -0.05}}, "by_coverage": [{"guests_per_nm2": 1.1, "guests'_spacing_along_their_rows_and_between_those_A": [9.6, 9.5], "doubts": ["Some of these results are doubtful; see the notes after them."], "results": {"r²SCAN": {"specific_resistance_fOhm_m2": 0.514, "conductance_per_fOhm_m2": 0.6274, "perfect_crystal's_ballistic_conductance_per_fOhm_m2": 0.926, "percent_of_channels_reflected": 32.2, "program's_estimate_of_the_k_sum's_error_in_the_conductance_percent": 0.7}, "PBEsol": {"specific_resistance_fOhm_m2": 0.457, "conductance_per_fOhm_m2": 0.6656, "perfect_crystal's_ballistic_conductance_per_fOhm_m2": 0.957, "percent_of_channels_reflected": 30.4, "program's_estimate_of_the_k_sum's_error_in_the_conductance_percent": 0.6}, "LAK": {"specific_resistance_fOhm_m2": 0.535, "conductance_per_fOhm_m2": 0.6119, "perfect_crystal's_ballistic_conductance_per_fOhm_m2": 0.91, "percent_of_channels_reflected": 32.7, "program's_estimate_of_the_k_sum's_error_in_the_conductance_percent": 0.7}}, "clean_boundary's_specific_resistance_fOhm_m2": {"r²SCAN": 0.502, "PBEsol": 0.447, "LAK": 0.524}, "added_resistance_fOhm_m2": {"r²SCAN": 0.012, "PBEsol": 0.01, "LAK": 0.011}, "added_as_percent_of_the_clean": {"r²SCAN": 2, "PBEsol": 2, "LAK": 2}, "agreement": "The change is within our margin of 3% in every method.", "in_r²SCAN": {"guest's_neighbours_within_1.25_times_its_shortest_bonds_A": {"Al": [2.32, 2.47, 2.47, 2.48, 2.49, 2.5, 2.62, 2.64], "Cu": [2.37, 2.48]}, "widening_over_the_clean_boundary_A": -0.02, "grains'_slide_from_the_start_A": 0.01, "largest_change_in_a_distance_under_3.5_A_from_the_start_A": 0.03, "guest's_Bader_charge_e": -3.03}, "notes_on_the_results": {"doubts": ["In r²SCAN and PBEsol and LAK this cell or the clean one lacks the second, refined self-consistent run, so their difference is less sure."]}}, {"guests_per_nm2": 2.2, "guests'_spacing_along_their_rows_and_between_those_A": [4.8, 9.5], "doubts": ["Some of these results are doubtful; see the notes after them."], "results": {"r²SCAN": {"specific_resistance_fOhm_m2": 0.526, "conductance_per_fOhm_m2": 0.6222, "perfect_crystal's_ballistic_conductance_per_fOhm_m2": 0.925, "percent_of_channels_reflected": 32.7, "program's_estimate_of_the_k_sum's_error_in_the_conductance_percent": 0.7}, "PBEsol": {"specific_resistance_fOhm_m2": 0.471, "conductance_per_fOhm_m2": 0.6596, "perfect_crystal's_ballistic_conductance_per_fOhm_m2": 0.956, "percent_of_channels_reflected": 31.0, "program's_estimate_of_the_k_sum's_error_in_the_conductance_percent": 0.7}, "LAK": {"specific_resistance_fOhm_m2": 0.549, "conductance_per_fOhm_m2": 0.6063, "perfect_crystal's_ballistic_conductance_per_fOhm_m2": 0.909, "percent_of_channels_reflected": 33.3, "program's_estimate_of_the_k_sum's_error_in_the_conductance_percent": 0.7}}, "clean_boundary's_specific_resistance_fOhm_m2": {"r²SCAN": 0.502, "PBEsol": 0.447, "LAK": 0.524}, "added_resistance_fOhm_m2": {"r²SCAN": 0.023, "PBEsol": 0.024, "LAK": 0.025}, "added_as_percent_of_the_clean": {"r²SCAN": 5, "PBEsol": 5, "LAK": 5}, "agreement": "All 3 methods with a value have it raise the resistance, by 5%.", "in_r²SCAN": {"guest's_neighbours_within_1.25_times_its_shortest_bonds_A": {"Al": [2.33, 2.47, 2.47, 2.48, 2.5, 2.5, 2.62, 2.67], "Cu": [2.35, 2.45]}, "widening_over_the_clean_boundary_A": -0.05, "grains'_slide_from_the_start_A": 0.04, "largest_change_in_a_distance_under_3.5_A_from_the_start_A": 0.13, "guest's_Bader_charge_e": -2.95}, "notes_on_the_results": {"doubts": ["In r²SCAN and PBEsol and LAK this cell or the clean one lacks the second, refined self-consistent run, so their difference is less sure."]}}], "the_boundary": {"about": "In r²SCAN, for the clean boundary in the periodic bicrystal. A bond joins unlike atoms within 3.2 Å. An atom is disturbed if its neighbours lie, as a root mean square, over a tenth of the shortest bond from their places in either grain.", "lattice_constants_A": [6.001, 6.001, 4.8], "energy_J_m2": 0.273, "excess_volume_A3_per_A2": 0.07, "repeat's_area_A2": 45.5, "the_boundary's_plane_is": "a mirror", "disturbed_atoms_per_nm2": 22.0, "net_bonds_missing_per_nm2": 0.0, "shortest_distances_A": {"bicrystal": {"Al–Al": 2.64, "Al–Cu": 2.38, "Cu–Cu": 2.35}, "bulk": {"Al–Al": 2.7, "Al–Cu": 2.56, "Cu–Cu": 2.4}}}, "structure_at_2.2_guests_per_nm2": {"guest's_place_among_the_atoms_between_counted_from_0": 27, "repeat_in_the_plane_A": [[4.7997, 0.0, 0.0], [2.3999, 9.4891, 0.0]], "lower_crystal": {"fills_the_heights_below_A": 2.879, "vectors_A": [[4.7997, 0.0, 0.0], [-2.3999, 9.4891, 0.0], [-2.3999, 3.7956, 1.8978]], "atoms_A": [["Cu", 1.2, 2.848, 5.726], ["Cu", 3.6, 2.848, 5.726], ["Al", 0.0, -0.603, 7.884], ["Al", 2.4, 4.402, 7.364], ["Al", 0.0, 2.588, 7.968], ["Al", 2.4, 1.21, 7.279]]}, "atoms_between_A": [["Al", 4.8, 3.111, 3.482], ["Al", 4.799, 6.305, 3.558], ["Cu", 6.0, 8.542, 3.827], ["Cu", 3.598, 8.544, 3.821], ["Al", 2.398, 1.291, 4.09], ["Al", 2.4, 4.5, 4.175], ["Al", 2.399, 6.914, 5.384], ["Al", 4.799, 0.612, 5.459], ["Cu", 1.2, 2.852, 5.722], ["Cu", 3.598, 2.852, 5.715], ["Al", 4.799, 5.098, 5.977], ["Al", 4.798, 8.29, 6.07], ["Al", 2.396, 1.214, 7.274], ["Al", 2.398, 4.424, 7.324], ["Cu", 3.599, 6.662, 7.615], ["Cu", 5.997, 6.649, 7.634], ["Al", 2.398, 8.902, 7.869], ["Al", 4.798, 2.581, 7.952], ["Al", 4.766, 4.999, 9.174], ["Al", 4.799, 8.203, 9.259], ["Cu", 3.593, 0.943, 9.526], ["Cu", 1.201, 0.971, 9.538], ["Al", 2.422, 3.23, 9.739], ["Al", 2.43, 6.357, 9.857], ["Al", 4.766, 2.597, 11.052], ["Al", 2.393, 8.785, 11.066], ["Cu", 1.23, 4.761, 11.341], ["Ni", 3.575, 4.741, 11.355], ["Al", 4.729, 6.902, 11.68], ["Al", 2.393, 0.686, 11.789], ["Al", 2.399, 3.163, 13.156], ["Al", 2.419, 6.096, 13.271], ["Cu", 5.988, 8.431, 13.298], ["Al", 4.788, 1.203, 13.301], ["Al", 4.777, 4.336, 13.309], ["Cu", 3.586, 8.466, 13.317], ["Al", 2.389, 0.754, 14.8], ["Al", 4.79, 6.959, 14.946], ["Cu", 1.227, 4.774, 15.29], ["Cu", 3.569, 4.778, 15.314], ["Al", 2.385, 8.805, 15.546], ["Al", 4.79, 2.58, 15.568], ["Al", 2.395, 6.408, 16.82], ["Al", 2.391, 3.23, 16.936], ["Cu", 3.585, 0.97, 17.088], ["Cu", 1.195, 0.97, 17.091], ["Al", 4.791, 8.225, 17.384], ["Al", 4.798, 5.025, 17.522], ["Al", 4.793, 2.594, 18.686], ["Al", 2.392, 8.936, 18.768], ["Cu", 5.994, 6.694, 19.033], ["Cu", 3.596, 6.695, 19.038], ["Al", 2.396, 4.456, 19.323], ["Al", 2.393, 1.247, 19.357], ["Al", 4.796, 8.333, 20.579], ["Al", 4.796, 5.126, 20.672], ["Cu", 3.594, 2.88, 20.925], ["Cu", 1.196, 2.882, 20.924], ["Al", 4.796, 0.642, 21.181], ["Al", 2.395, 6.948, 21.271], ["Al", 2.397, 4.528, 22.471], ["Al", 2.395, 1.325, 22.555], ["Cu", 3.596, 8.578, 22.824], ["Cu", 5.997, 8.579, 22.823], ["Al", 4.798, 6.34, 23.088], ["Al", 4.797, 3.145, 23.162]], "upper_crystal": {"fills_the_heights_above_A": 23.767, "vectors_A": [[-4.7997, 0.0, 0.0], [2.3999, -9.4891, 0.0], [2.3999, -3.7956, 1.8978]], "atoms_A": [["Cu", 1.198, 0.985, 17.125], ["Cu", -1.202, 0.985, 17.125], ["Al", 2.398, 4.437, 19.283], ["Al", -0.002, -0.568, 18.763], ["Al", 2.398, 1.245, 19.367], ["Al", -0.002, 2.623, 18.678]]}}, "notes_on_the_results": {"doubts": ["Its disturbed atoms lie in separate layers, or spread over more than 9 Å, so it may include a fault beside the named boundary, and its values are those of the whole."]}, "run_times": ["r²SCAN relaxation between two leads, in our DFT code (114 atoms): 16 s on one H200.", "r²SCAN relaxation of a bicrystal and its third vector, in our DFT code, 4 runs (84 to 168 atoms): 23 to 123 s each on 32 vCPUs (AMD EPYC 9755).", "r²SCAN relaxation between two leads, in our DFT code, 2 runs (114 to 228 atoms): 123 to 279 s each on 32 vCPUs (Intel Xeon 6975P-C).", "r²SCAN transmission in our DFT code (324 atoms): 433 s on one H100.", "PBEsol transmission in our DFT code (324 atoms): 364 s on one H100.", "LAK transmission in our DFT code, 2 runs (162 to 324 atoms): 117 to 515 s each on one H100.", "r²SCAN transmission in our DFT code, 2 runs (162 atoms): 1,125 to 1,816 s each on 32 vCPUs (AMD EPYC, AMD EPYC 9755).", "PBEsol transmission in our DFT code, 2 runs (162 atoms): 914 to 2,162 s each on 32 vCPUs (AMD EPYC 9755, Intel Xeon).", "LAK transmission in our DFT code (162 atoms): 2,858 s on 32 vCPUs (AMD EPYC)."]}